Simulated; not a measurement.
{"formula": "FeAlCrO4", "space_group": "C2/c", "property": "band gap and magnetic moments under pressure", "method": {"name": "r²SCAN+U (U = 2.5 eV on Fe and 1 eV on Cr), from cells of slightly less and more volume with the shape and atoms relaxed, at 0 K", "program": "dft", "known_error": "In our tests of r²SCAN on nine mostly stiff crystals without moments, the gap's dE/d ln V was on average 1.0 eV from the measured one and its dE/dP 7 meV per GPa, though a soft crystal's error per GPa can be many times that, and those tests say nothing of a magnet's slopes."}, "notes": ["The remaining notes are on the crystal's structure and ground state.", "In our tests on oxides, the gap in r²SCAN with a U missed measured ones by 0.5 eV on average, and was about as often too wide as too narrow.", "r²SCAN+U can choose the wrong magnetic order, or give one to a crystal that really has none.", "With a U, an order of the d orbitals can distort a crystal far more than it really does."], "structure": {"cell": {"a": 8.212, "b": 8.219, "c": 5.785, "beta": 133.56}, "sites": [["Fe", "4e", 0, 0.3827, 0.25], ["Al", "4a", 0, 0, 0], ["Cr", "4c", 0.25, 0.25, 0], ["O", "8f", 0.004, 0.2309, 0.5265], ["O", "8f", 0.2136, 0.008, 0.9598]], "relaxed_in": "r²SCAN+U (U = 2.5 eV on Fe and 1 eV on Cr)", "starting_structure": "a calculated one from the Materials Project"}, "values": {"gap_slope_with_pressure_meV_per_GPa": 6.1, "gap_slope_with_log_volume_eV": -1.21, "least_direct_gap_slope_with_log_volume_eV": -1.18, "log_moment_slope_with_log_volume": 0.16, "hydrostatic_bulk_modulus_GPa": 197}, "ground_state": {"method": "r²SCAN+U", "program": "dft", "energy_above_hull_meV_per_atom": 0, "band_gap_eV": 2.06, "magnetic_order": "ferrimagnetic"}, "notes_on_the_results": {"notes": ["With 2% less and more volume (steps of 0.02 in ln V), and the shape and atoms relaxed, in the same magnetic order, the pressure changes by +4.09 and −3.78 GPa, which is a bulk modulus of 197 GPa. Each 1% of volume changes a by 0.35%, b by 0.35% and c by 0.39%, and the angles too.", "The r²SCAN+U gap changes by +25 meV when squeezed and by −23 meV when stretched, so dE/d ln V is −1.21 eV and dE/dP is 6.1 meV per GPa.", "The least direct gap changes by +25 meV when squeezed and by −22 meV when stretched, so its dE/d ln V is −1.18 eV and its dE/dP is 6.0 meV per GPa.", "The integral of the spin density's size, which is 0.99 μB per atom, changes by −0.33% when squeezed and by +0.33% when stretched, so d ln m/d ln V is 0.16. The net moment doesn't change.", "The remaining notes are on the crystal's structure and ground state.", "The crystal's relaxation began in space group Imma with 14 atoms in the primitive cell, and didn't keep that symmetry."]}, "run_times": {"this_property": ["r²SCAN+U relaxation in a fixed cell, 7 runs (14 atoms, 300 k-points, spin-polarised): from 26 s (2 steps) to 43 s (4 steps) on 16 vCPUs (AMD EPYC), summing to 4.2 min.", "r²SCAN+U single point with band energies, 3 runs (14 atoms, 300 k-points, bands at 74 k-points, spin-polarised): 17 to 18 s each on 16 vCPUs (AMD EPYC), summing to 52 s.", "Together these used 81 vCPU-minutes."]}}